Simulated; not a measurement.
{"formula": "MgTi3N4", "space_group": "Cmmm", "property": "surface energy and work function", "of": {"face": "(2 0 1)", "termination": "MgTi3N4, with MgTi3N4 at 2.12 Å beneath it as cut"}, "method": {"name": "r²SCAN on a slab", "program": "dft", "known_error": "In our r²SCAN tests, work functions were 0.2 eV too low on average and up to 0.7 (37 faces of 16 crystals), and five elements' mean surface energies within 21% of measurement; compounds' are untested."}, "notes": ["The surface stress is rough: in our test on one face of a metal, it went from 0.8 to 1.9 N/m with the mesh and the thickness.", "The slab is bare and stoichiometric. A learned potential (PET-OMat) chose its cut and starting positions, from which r²SCAN relaxed it. A reconstruction may have been missed, and no other thickness was tried."], "structure": {"cell": {"a": 6.01, "b": 8.48, "c": 2.995}, "sites": [["Mg", "2a", 0, 0, 0], ["Ti", "2b", 0.5, 0, 0], ["Ti", "4f", 0.25, 0.25, 0.5], ["N", "4h", 0.2583, 0, 0.5], ["N", "4i", 0, 0.2521, 0]], "relaxed_in": "r²SCAN", "starting_structure": "a calculated one from the Alexandria database", "slab": {"atoms": 40, "thickness_A": 10.6, "surface_cell": {"a": 6.0, "b": 6.0, "gamma": 90.0}}}, "values": {"surface_energy_J_per_m2": 1.4, "work_function_eV": 2.78, "tensile_surface_stress_averaged_over_directions_N_per_m": 3.6, "outer_atoms_move_out_from_slab_middle_A": {"N": 0.02, "Mg": 0.07, "Ti": -0.13}}, "ground_state": {"method": "r²SCAN", "program": "dft", "energy_above_hull_meV_per_atom": 0, "magnetic_order": "none"}, "notes_on_the_results": {"notes": ["The cut breaks 25.0 Ti–Ti (3.00 Å), 16.7 Ti–N (2.09 to 2.12 Å) and 5.6 Mg–N (2.16 Å) bonds per nm², for the two new faces together."]}, "run_times": {"this_property": ["The learned potential PET-OMat, first guess at the structure, which DFT may not use (8 atoms): 9 s on 4 vCPUs (AMD EPYC).", "The learned potential PET-OMat, screening and relaxations of candidate slabs, 3 runs (at most 112 atoms): from 34 s (1 face) to 1.7 min (13 faces) on 16 vCPUs, summing to 3.0 min.", "r²SCAN relaxation in a fixed cell, 2 runs (cell with vacuum): 28 s (24 atoms, 78 k-points, 5 steps) and 66 s (48 atoms, 49 k-points, 6 steps) on 16 vCPUs (AMD EPYC).", "r²SCAN relaxation in a fixed cell (40 atoms, 49 k-points, cell with vacuum, 6 steps): 4 s on one H100 GPU.", "r²SCAN single point, 3 runs: from 23 s (16 atoms, 1,400 k-points) to 75 s (48 atoms, 100 k-points, cell with vacuum) on 16 vCPUs (AMD EPYC), summing to 2.0 min.", "r²SCAN single point, 3 runs: from 37 s (8 atoms, 2,736 k-points) to 82 s (40 atoms, 100 k-points, cell with vacuum) on 4 vCPUs, summing to 2.9 min.", "Together these used 2.0 vCPU-hours and 4 s of an H100.", "These runs were for 3 cuts of its faces together."]}}